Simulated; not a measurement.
{"formula": "BiBSe3O9", "space_group": "P2_1/c", "property": "orbital make-up of the electronic states", "method": {"name": "r²SCAN, with Löwdin's projections of the states", "program": "our DFT code", "known_error": "In our tests on 61 crystals, our DFT code and VASP agreed within 0.05 eV on a centre and 1 point on a share nine times in ten, but another choice of orbitals often changes a share by 10 to 60% of itself, and typically moves a centre by 0.1 eV, or by 0.3 for an early metal's d and 0.7 for a metal's p."}, "notes": ["Our DFT code projects the states on free atoms' orbitals, made orthogonal by Löwdin's method, and our own script averages over energy, so counts and shares are approximate.", "A shell's centre is the mean energy of the middle 80% of its filled states, over all its element's atoms, and its marks are the means around their 10% and 90% points. Its count includes its share of the bonds, so a formally empty shell has one too.", "What a shell has below the lowest energy that is counted, as in the 2s bands of N, O and F, is left out, so its count can be short.", "Energies are from the valence-band top, and states are counted down to −12 eV, or −17 for Bi 6s. A shell may have gaps between its marks, so its centre is a mean and needn't be a level. Weight in a distant band can pull a mark far out, and the centre too.", "The shares of the highest filled and the lowest empty state are means over any states that are degenerate with them. Those within 0.3 eV can differ, since a flatter band nearby can outweigh that state.", "The rest of the states lies in shells that aren't named, such as most elements' outer s, or in no orbital, as between the atoms.", "These states are calculated without spin–orbit coupling, which would split Bi 6p and Se 4p.", "The remaining notes are on the crystal's structure and ground state.", "With spin–orbit coupling a gap in r²SCAN is usually too narrow, so it needn't be nearer the real one than the gap without."], "caution": "The crystal's structure or ground state is in some doubt; see the notes after the results.", "structure": {"cell": {"a": 7.53, "b": 7.54, "c": 15.366, "beta": 119.55}, "sites": [["Bi", "4e", 0.071, 0.0498, 0.268], ["B", "4e", 0.3526, 0.0322, 0.5608], ["Se", "4e", 0.0539, 0.2034, 0.9617], ["Se", "4e", 0.3639, 0.724, 0.4481], ["Se", "4e", 0.4068, 0.1339, 0.7502], ["O", "4e", 0.0466, 0.6806, 0.6665], ["O", "4e", 0.1135, 0.7479, 0.362], ["O", "4e", 0.2147, 0.0384, 0.0112], ["O", "4e", 0.2229, 0.1194, 0.465], ["O", "4e", 0.2656, 0.0461, 0.6265], ["O", "4e", 0.2759, 0.0308, 0.7981], ["O", "4e", 0.3096, 0.1593, 0.2285], ["O", "4e", 0.3753, 0.6612, 0.0475], ["O", "4e", 0.4372, 0.6108, 0.89]], "relaxed_in": "r²SCAN", "starting_structure": "a calculated one from the Open Quantum Materials Database"}, "values": {"filled_shells": {"Bi 6s": {"electrons_per_atom": 1.9, "centre_eV": -8.09, "lower_mark_eV": -11.5, "upper_mark_eV": -1.0}, "Bi 6p": {"electrons_per_atom": 1.2, "centre_eV": -4.19, "lower_mark_eV": -7.3, "upper_mark_eV": -1.5}, "B 2p": {"electrons_per_atom": 1.0, "centre_eV": -6.13, "lower_mark_eV": -9.2, "upper_mark_eV": -2.9}, "Se 4p": {"electrons_per_atom": 2.1, "centre_eV": -5.0, "lower_mark_eV": -7.6, "upper_mark_eV": -1.5}, "O 2p": {"electrons_per_atom": 4.8, "centre_eV": -3.06, "lower_mark_eV": -7.1, "upper_mark_eV": -0.8}}, "shares_within_0.3_eV_of_the_valence_band_top_percent": {"O 2p": 72, "Se 4p": 9, "Bi 6s": 8, "Bi 6p": 2, "the rest": 10}, "shares_within_0.3_eV_of_the_conduction_band_bottom_percent": {"Se 4p": 42, "Bi 6p": 25, "O 2p": 16, "B 2p": 1, "the rest": 17}, "shares_of_the_highest_filled_state_percent": {"O 2p": 73, "Se 4p": 8, "Bi 6s": 8, "Bi 6p": 1, "the rest": 10}, "shares_of_the_lowest_empty_state_percent": {"Se 4p": 42, "Bi 6p": 27, "O 2p": 12, "B 2p": 1, "the rest": 18}}, "ground_state": {"method": "r²SCAN", "program": "our DFT code", "energy_above_hull_meV_per_atom": 0, "magnetic_order": "none"}, "notes_on_the_results": {"notes": ["The remaining notes are on the crystal's structure and ground state.", "The ground state's band edges weren't searched for again with spin–orbit coupling, so its gap with that may be too wide.", "Without spin–orbit coupling, a wide gap in r²SCAN of an oxide of Bi is typically within about 10% of the measured edge of absorption."]}, "run_times": {"this_property": ["Our DFT code, r²SCAN single point with density of states (56 atoms, 48 k-points, 320-point k-mesh for the density of states): 5.3 min on 16 vCPUs (Intel Xeon)."]}}